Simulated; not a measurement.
{"formula": "Y8P3NSe3", "space_group": "R-3m", "property": "plasma frequency and Fermi velocity", "method": {"name": "r²SCAN", "program": "The DFT code and BoltzTraP2 26.3.1", "known_error": "In our tests on 28 metals, its plasma frequencies missed the measured ones by 13% in the median and were mostly too high, most of all in the magnets Fe and FeSn, at 1.7 and 2.6 times the measured."}, "notes": ["BoltzTraP2 interpolated the bands from 489 irreducible k-points. The sums over the Fermi surface are at 300 K, without spin–orbit coupling. The plasma frequency is Drude's, unscreened. All electrons are taken to have one mean free path λ, which isn't calculated. Correlations that make electrons heavier are left out."], "values": {"plasma_frequency_eV": 2.92, "rms_fermi_velocity_1e5_m_per_s": 3.86, "resistivity_times_mean_free_path_1e-16_ohm_m2": 25.2, "lowest_plasma_frequency_eV": 2.28, "highest_plasma_frequency_eV": 3.19, "resistivity_times_mean_free_path_along_best_axis_1e-16_ohm_m2": 21.6, "resistivity_times_mean_free_path_along_worst_axis_1e-16_ohm_m2": 38.0}, "structure": {"cell": {"a": 7.884, "c": 19.813}, "sites": [["Y", "6c", 0, 0, 0.2429], ["Y", "18h", 0.1545, 0.8455, 0.5716], ["P", "9d", 0.5, 0, 0.5], ["N", "3b", 0, 0, 0.5], ["Se", "9e", 0.5, 0, 0]], "relaxed_in": "r²SCAN", "starting_structure": "a calculated one from the Alexandria database"}, "ground_state": {"method": "r²SCAN", "program": "dft", "energy_above_hull_meV_per_atom": 103, "magnetic_order": "none"}, "notes_on_the_results": {"notes": ["The plasma frequency is 3.19 eV in the ab plane and 2.28 along c, with a root mean square of 2.92. On their own k-mesh, these sums have 0.52 states per eV and atom at the Fermi level.", "The resistivity times λ is 21.6 × 10⁻¹⁶ Ω m² in the ab plane and 38.0 along c, with a harmonic mean of 25.2."]}, "run_times": {"this_property": ["r²SCAN single point with band energies, 7 runs (15 atoms, 5×5×5 k-mesh): from 6 s (bands at 32 k-points) to 46 s (bands at 489 k-points) on 16 vCPUs, summing to 2.7 min.", "BoltzTraP2, band interpolation and Boltzmann transport, 4 runs (15 atoms, 5 bands): from 2 s (189 irreducible k-points) to 3 s (489 irreducible k-points) on 4 vCPUs (Intel Xeon), summing to 11 s.", "Together these used 44 vCPU-minutes."]}}